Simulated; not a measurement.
{"material": "amorphous C₃₁N₂₇Si₂₃H₁₉ at 2.807 g/cm³", "family": "covalent amorphous films", "design": {"base": "Si", "second": "N", "second_percent": 27, "third": "H", "third_percent": 19, "fourth": "C", "fourth_percent": 31, "packing": 98}, "nominal_atomic_percent": {"C": 31.0, "H": 19.0, "N": 27.0, "Si": 23.0}, "method": "One cell of this glass, which learned potentials quenched from the melt and DFT then relaxed. One cell's values scatter about the glass's. Springs hindered gas molecules from forming while it was hot, and where there is Si they also hinder any O from bonding to C or H. The density is an input. So fast a quench leaves far more dangling bonds than a real film has, and the composition may really crystallise or unmix. VASP then calculated the cells in r²SCAN+rVV10 at one k-point, without spin. A cell counts as relaxed if no force is over 0.15 eV/Å. A learned potential proposes how the ions follow a strain or a field, and directions in which it slides are pinned. That can leave one cell's modulus a fifth too high. The moduli are Voigt's averages, an upper bound. Neighbours are counted within 0.4 Å of the sum of their covalent radii but not across four-membered rings, and their means are over the atoms other than hydrogen. The mean bond length averages each kind of bond's median, and leaves out bonds to hydrogen. The formation energy is from the elements' crystals and molecules, whose runs had their own cutoff and k-meshes, with no correction. The electrons' responses are plain r²SCAN's. The spectrum is of independent electrons on a finer mesh, with the empty bands raised by HSE06's shift. The index is at 633 nm, from ε∞ in a finite field, with that spectrum's dispersion. A defect's absorption can pull a cell's index below √ε∞.", "check_against_measurements": {"summary": "Against measurements on deposited films, at their measured densities, this method's mean error, and its root-mean-square error in a change, were: Young's modulus 15% high and 31% (9 cases, and 4 with no value); index 31% high and 76% (10 cases, and 7 with no value); dielectric constant κ 4% low and 23% (13 cases, and 1 with no value). Over amorphous materials of all sorts, they were 1% high and 2% for 50 bond lengths, and 1% high and 13% for 53 coordination numbers. The index did no better than predicting no change. No formation energy or thermal conductivity was compared.", "properties": {"Young's modulus": {"bar": "missed, with an error in a change of 31%, against a bar of 22% and 143% for predicting no change", "least_change_taken_as_resolved": "37%"}, "dielectric constant κ": {"bar": "missed, with an error in a change of 23%, against a bar of 15% and 40% for predicting no change", "least_change_taken_as_resolved": "27%"}, "mean bond length": {"bar": "missed, with an error in a change of 2.7% among films, against a bar of 2% and 22% for predicting no change", "least_change_taken_as_resolved": "4%"}, "mean coordination number": {"bar": "missed, with an error in a change of 13% (15% among films), against a bar of 10% and 69% for predicting no change", "least_change_taken_as_resolved": "17%"}}, "failed": {"refractive index": "an error in a change of 76%, against a bar of 3.5% and 18% for predicting no change"}}, "atoms_in_the_cell": {"C": 35, "H": 22, "N": 30, "Si": 26}, "density_g_per_cm3": 2.807, "youngs_modulus_gpa": 238.497, "mean_coordination": 3.516, "mean_bond_length_angstrom": 1.686, "formation_energy_ev_per_atom": -0.309, "pressure_gpa": 8.618, "bulk_modulus_gpa": 175.929, "shear_modulus_gpa": 93.597, "failures": [], "structure_from_the_learned_potential": {"cubic_cell_side_angstrom": 9.804, "positions_angstrom": {"C": [[1.116, 4.618, 2.113], [7.859, 5.237, 8.124], [3.795, 6.002, 1.537], [5.436, 7.053, 3.059], [6.247, 5.617, 1.474], [2.834, 2.137, 7.902], [6.052, 0.259, 5.71], [1.428, 3.362, 0.13], [9.134, 4.454, 0.24], [5.935, 9.638, 4.385], [1.968, 3.833, 2.829], [2.77, 6.776, 4.638], [2.545, 6.186, 1.258], [4.659, 9.458, 3.667], [9.321, 5.224, 8.739], [4.913, 0.837, 6.476], [7.463, 0.238, 6.105], [7.83, 4.347, 0.547], [7.206, 9.387, 3.881], [3.888, 9.663, 7.114], [6.963, 6.45, 0.497], [3.511, 2.673, 9.066], [3.855, 6.496, 5.497], [2.7, 0.679, 7.93], [4.663, 8.296, 2.707], [7.039, 5.152, 9.359], [0.569, 4.09, 0.906], [5.011, 6.055, 1.986], [8.238, 9.762, 4.807], [2.37, 5.892, 3.654], [1.523, 6.024, 2.414], [2.822, 3.237, 0.28], [2.805, 4.566, 3.652], [6.964, 4.362, 1.764], [0.316, 6.539, 8.995]], "H": [[1.015, 2.925, 9.033], [7.566, 9.172, 6.792], [2.028, 2.793, 2.614], [3.624, 8.03, 2.509], [6.028, 4.771, 9.189], [7.995, 6.48, 0.852], [0.157, 4.682, 8.044], [5.046, 8.602, 1.732], [9.283, 1.804, 0.026], [7.56, 4.541, 2.658], [3.357, 3.642, 1.12], [2.224, 7.712, 4.729], [7.421, 9.076, 2.868], [8.893, 5.366, 3.014], [4.32, 1.201, 5.643], [2.377, 4.74, 8.277], [7.765, 4.27, 7.663], [3.39, 9.112, 6.312], [7.215, 2.524, 9.045], [1.516, 5.146, 5.929], [3.893, 9.253, 4.419], [6.5, 7.265, 2.918]], "N": [[4.317, 4.0, 6.799], [7.227, 1.52, 8.819], [1.394, 4.229, 6.347], [1.233, 9.803, 0.658], [9.585, 2.058, 7.09], [0.419, 8.61, 3.131], [3.958, 0.631, 0.886], [5.69, 9.141, 9.25], [9.218, 1.21, 2.257], [6.916, 6.579, 5.54], [3.05, 2.387, 5.097], [6.818, 2.893, 6.634], [8.77, 6.341, 3.288], [8.197, 9.261, 0.516], [7.341, 2.543, 3.841], [5.654, 4.431, 4.475], [6.59, 1.467, 1.37], [1.231, 0.069, 5.549], [2.214, 0.882, 3.031], [4.899, 2.453, 9.017], [9.593, 7.35, 5.822], [2.865, 5.618, 8.233], [0.191, 9.166, 8.048], [5.266, 6.794, 7.805], [8.59, 4.488, 5.394], [3.046, 8.111, 9.162], [4.64, 2.495, 2.909], [0.301, 2.368, 4.481], [7.783, 7.823, 7.99], [0.019, 7.346, 0.488]], "Si": [[4.081, 5.727, 7.089], [9.756, 8.974, 9.743], [8.729, 1.595, 3.8], [9.439, 7.643, 7.546], [5.541, 1.018, 0.037], [5.434, 6.17, 4.694], [2.153, 6.66, 9.32], [0.951, 0.616, 7.18], [0.132, 7.161, 2.28], [1.755, 1.435, 4.557], [0.03, 3.35, 5.848], [5.251, 2.559, 7.296], [7.894, 1.648, 7.229], [6.884, 6.592, 7.257], [3.88, 0.97, 2.553], [8.53, 6.191, 5.003], [2.744, 9.743, 9.677], [7.056, 3.648, 5.114], [2.791, 3.255, 6.538], [0.842, 0.278, 2.259], [6.283, 2.701, 2.472], [4.155, 3.51, 4.199], [7.079, 8.22, 9.532], [8.192, 1.163, 0.752], [0.041, 8.824, 4.827], [4.529, 8.327, 8.283]]}}, "structure_relaxed_by_dft": {"cubic_cell_side_angstrom": 9.804, "positions_angstrom": {"C": [[1.151, 4.581, 2.078], [7.836, 5.241, 8.137], [3.799, 5.985, 1.429], [5.461, 7.043, 2.974], [6.237, 5.585, 1.448], [3.036, 2.191, 7.848], [6.05, 0.202, 5.721], [1.514, 3.454, 0.038], [9.157, 4.437, 0.22], [5.944, 9.588, 4.382], [2.0, 3.809, 2.783], [2.732, 6.685, 4.751], [2.533, 6.256, 1.269], [4.666, 9.417, 3.674], [9.304, 5.223, 8.727], [4.894, 0.764, 6.443], [7.456, 0.234, 6.108], [7.86, 4.337, 0.569], [7.219, 9.352, 3.89], [3.859, 9.635, 7.115], [6.956, 6.442, 0.494], [3.604, 2.737, 9.071], [3.905, 6.543, 5.452], [2.732, 0.731, 7.939], [4.67, 8.289, 2.676], [7.04, 5.125, 9.39], [0.615, 4.099, 0.837], [5.002, 6.043, 1.93], [8.234, 9.746, 4.829], [2.396, 5.874, 3.629], [1.537, 5.997, 2.408], [2.894, 3.297, 0.255], [2.843, 4.571, 3.62], [6.972, 4.342, 1.773], [0.286, 6.544, 9.016]], "H": [[1.147, 3.093, 8.886], [7.578, 9.194, 6.849], [2.058, 2.76, 2.6], [3.63, 8.011, 2.49], [6.043, 4.694, 9.223], [7.997, 6.467, 0.848], [0.137, 4.698, 8.017], [5.041, 8.623, 1.704], [9.386, 1.731, 0.025], [7.505, 4.622, 2.686], [3.401, 3.611, 1.152], [1.912, 7.219, 5.229], [7.449, 9.057, 2.872], [9.009, 5.292, 3.086], [4.313, 1.126, 5.593], [1.985, 5.179, 7.749], [7.708, 4.279, 7.66], [3.306, 9.09, 6.343], [7.197, 2.552, 9.042], [1.486, 5.072, 5.688], [3.902, 9.192, 4.428], [6.532, 7.244, 2.814]], "N": [[4.31, 4.131, 6.704], [7.28, 1.538, 8.872], [1.362, 4.268, 6.306], [1.257, 9.777, 0.694], [9.568, 2.066, 7.115], [0.428, 8.582, 3.164], [3.988, 0.669, 0.913], [5.7, 9.184, 9.257], [9.235, 1.195, 2.271], [6.886, 6.575, 5.544], [3.033, 2.421, 5.108], [6.731, 2.88, 6.657], [8.8, 6.267, 3.323], [8.203, 9.265, 0.523], [7.357, 2.533, 3.871], [5.679, 4.414, 4.43], [6.625, 1.451, 1.419], [1.222, 0.061, 5.582], [2.227, 0.861, 3.069], [4.983, 2.498, 9.048], [9.56, 7.334, 5.852], [2.735, 5.764, 8.105], [0.191, 9.163, 8.075], [5.251, 6.811, 7.866], [8.563, 4.468, 5.43], [3.067, 8.164, 9.216], [4.653, 2.48, 2.949], [0.302, 2.351, 4.512], [7.746, 7.857, 7.978], [9.785, 7.326, 0.516]], "Si": [[4.062, 5.817, 7.098], [9.768, 8.969, 9.778], [8.741, 1.592, 3.808], [9.414, 7.65, 7.572], [5.575, 1.053, 0.065], [5.461, 6.136, 4.617], [2.14, 6.726, 9.33], [0.964, 0.618, 7.226], [0.133, 7.134, 2.296], [1.767, 1.421, 4.594], [0.009, 3.336, 5.875], [5.089, 2.515, 7.27], [7.86, 1.667, 7.252], [6.85, 6.603, 7.271], [3.891, 0.959, 2.582], [8.508, 6.164, 5.033], [2.765, 9.8, 9.706], [7.032, 3.623, 5.151], [2.787, 3.321, 6.549], [0.857, 0.256, 2.288], [6.295, 2.69, 2.508], [4.16, 3.498, 4.23], [7.073, 8.246, 9.544], [8.216, 1.174, 0.743], [0.046, 8.806, 4.858], [4.526, 8.359, 8.311]]}}, "run_times": ["melt and quenches on learned NEPs in LAMMPS, and an anneal on PET-MAD-S 1.6, 6 runs (113 to 118 atoms): 5,267 to 6,281 s each on 4 vCPUs (AMD EPYC).", "r²SCAN+rVV10 relaxation in VASP, 6 runs (113 to 118 atoms): 431 to 912 s each on 16 vCPUs (AMD EPYC, Intel Xeon).", "r²SCAN response to a field in VASP (117 atoms): 1,025 s on 16 vCPUs (AMD EPYC).", "r²SCAN+rVV10 force constants in VASP (117 atoms): 779 s on 16 vCPUs (AMD EPYC).", "r²SCAN+rVV10 elastic constants in VASP, 5 runs (113 to 117 atoms): 603 to 1,511 s each on 16 vCPUs (AMD EPYC).", "HSE06 levels in VASP, 4 runs (113 to 118 atoms): 116 to 472 s each on 16 vCPUs (AMD EPYC).", "r²SCAN optical spectrum in VASP, 4 runs (113 to 118 atoms): 390 to 749 s each on 16 vCPUs (AMD EPYC, Intel Xeon).", "r²SCAN response to a field in VASP, with no result, 3 runs: 62 to 2,188 s each on 16 vCPUs (AMD EPYC, Intel Xeon).", "r²SCAN+rVV10 elastic constants in VASP, with no result: 483 s on 16 vCPUs (AMD EPYC)."]}